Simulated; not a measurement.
{"series": "Responses to fields and strains: Hf0.5Zr0.5O2 with 2n Sc on cation sites and n W on cation sites, in a cell of 32 formula units, stress-free", "what_changes": "the number n", "about": "These values are gathered from the members' own records, and the series may have further members that aren't given here. A pair of members is compared in the methods that have both. The methods disagree on it if two put it in opposite orders, each by more than any stated margin, and it's otherwise too close to tell if one is within that margin. Signs are counted likewise. A percentage is null where the mean size is within the margin. Agreement between methods doesn't show that they're right.", "quantities": [{"quantity": "the polar phase's mean static permittivity", "methods_and_checks": ["DFT, for one domain at 0 K, from structures that the learned potential PET-MAD proposed. Each functional has its own relaxations. Against measurements, the static permittivity of stress-free cells in r²SCAN+rVV10 had errors of −31 to +145% (8 values) in HfO2 and its alloys and −11 to +27% (6 values) in ZrO2 and its alloys."], "members": [{"member": "n = 0 (Hf16Zr16O64)", "r²SCAN+rVV10": 22.9, "r²SCAN": 23.6, "PBEsol": 24.2, "LDA": 22.7, "HSE06": 22.7}, {"member": "n = 1 (Zr15Hf14Sc2WO64)", "r²SCAN+rVV10": 23.6, "r²SCAN": 24.5, "PBEsol": 25.0, "LDA": 23.4, "HSE06": 23.5}, {"member": "n = 2 (Hf13Zr13Sc4W2O64)", "r²SCAN+rVV10": 24.2, "r²SCAN": 25.1, "PBEsol": 25.6, "LDA": 24.0, "HSE06": 24.4}], "agreement": {"margin": 0.2, "all methods": {"on_each_member's_sign": {"agree": 3, "disagree": 0}, "on_each_pair's_order": {"agree": 3, "disagree": 0}}, "r²SCAN against r²SCAN+rVV10": {"on_each_member's_sign": {"agree": 3, "disagree": 0}, "on_each_pair's_order": {"agree": 3, "disagree": 0}, "mean_difference": 0.833, "mean_absolute_difference_as_percent_of_the_mean_size": 3.5, "mean_absolute_difference_in_changes_between_members_as_percent_of_their_mean_size": 15.4}, "PBEsol against r²SCAN+rVV10": {"on_each_member's_sign": {"agree": 3, "disagree": 0}, "on_each_pair's_order": {"agree": 3, "disagree": 0}, "mean_difference": 1.37, "mean_absolute_difference_as_percent_of_the_mean_size": 5.8, "mean_absolute_difference_in_changes_between_members_as_percent_of_their_mean_size": 7.7}, "LDA against r²SCAN+rVV10": {"on_each_member's_sign": {"agree": 3, "disagree": 0}, "on_each_pair's_order": {"agree": 3, "disagree": 0}, "mean_difference": -0.2, "mean_absolute_difference_as_percent_of_the_mean_size": 0.8, "mean_absolute_difference_in_changes_between_members_as_percent_of_their_mean_size": 0.0}, "HSE06 against r²SCAN+rVV10": {"on_each_member's_sign": {"agree": 3, "disagree": 0}, "on_each_pair's_order": {"agree": 3, "disagree": 0}, "mean_difference": -0.0333, "mean_absolute_difference_as_percent_of_the_mean_size": 0.7, "mean_absolute_difference_in_changes_between_members_as_percent_of_their_mean_size": 30.8}}}, {"quantity": "the polar phase's e33, in C/m²", "methods_and_checks": ["DFT, for one domain at 0 K, from structures that the learned potential PET-MAD proposed. Each functional has its own relaxations. Signs are for an axis along the polarisation, as counted from the fluorite structure. This quantity wasn't checked against measurements in HfO2 or ZrO2."], "members": [{"member": "n = 0 (Hf16Zr16O64)", "r²SCAN+rVV10": -1.52, "r²SCAN": -1.37, "PBEsol": -1.44, "LDA": -1.61, "HSE06": -1.35}, {"member": "n = 1 (Zr15Hf14Sc2WO64)", "r²SCAN+rVV10": -1.58, "r²SCAN": -1.5, "PBEsol": -1.5, "LDA": -1.64, "HSE06": -1.48}, {"member": "n = 2 (Hf13Zr13Sc4W2O64)", "r²SCAN+rVV10": -1.74, "r²SCAN": -1.71, "PBEsol": -1.65, "LDA": -1.77, "HSE06": -1.71}], "agreement": {"margin": 0.015, "all methods": {"on_each_member's_sign": {"agree": 3, "disagree": 0}, "on_each_pair's_order": {"agree": 3, "disagree": 0}}, "r²SCAN against r²SCAN+rVV10": {"on_each_member's_sign": {"agree": 3, "disagree": 0}, "on_each_pair's_order": {"agree": 3, "disagree": 0}, "mean_difference": 0.0867, "mean_absolute_difference_as_percent_of_the_mean_size": 5.4, "mean_absolute_difference_in_changes_between_members_as_percent_of_their_mean_size": 54.5}, "PBEsol against r²SCAN+rVV10": {"on_each_member's_sign": {"agree": 3, "disagree": 0}, "on_each_pair's_order": {"agree": 3, "disagree": 0}, "mean_difference": 0.0833, "mean_absolute_difference_as_percent_of_the_mean_size": 5.2, "mean_absolute_difference_in_changes_between_members_as_percent_of_their_mean_size": 4.5}, "LDA against r²SCAN+rVV10": {"on_each_member's_sign": {"agree": 3, "disagree": 0}, "on_each_pair's_order": {"agree": 3, "disagree": 0}, "mean_difference": -0.06, "mean_absolute_difference_as_percent_of_the_mean_size": 3.7, "mean_absolute_difference_in_changes_between_members_as_percent_of_their_mean_size": 27.3}, "HSE06 against r²SCAN+rVV10": {"on_each_member's_sign": {"agree": 3, "disagree": 0}, "on_each_pair's_order": {"agree": 3, "disagree": 0}, "mean_difference": 0.1, "mean_absolute_difference_as_percent_of_the_mean_size": 6.2, "mean_absolute_difference_in_changes_between_members_as_percent_of_their_mean_size": 63.6}}}, {"quantity": "the polar phase's d33 with its plane clamped, in pm/V", "methods_and_checks": ["DFT, for one domain at 0 K, from structures that the learned potential PET-MAD proposed. Each functional has its own relaxations. Signs are for an axis along the polarisation, as counted from the fluorite structure. This quantity wasn't checked against measurements in HfO2 or ZrO2."], "members": [{"member": "n = 0 (Hf16Zr16O64)", "r²SCAN+rVV10": -3.88, "r²SCAN": -3.48, "PBEsol": -3.82, "LDA": -4.16, "HSE06": -3.32}, {"member": "n = 1 (Zr15Hf14Sc2WO64)", "r²SCAN+rVV10": -4.15, "r²SCAN": -3.92, "PBEsol": -4.09, "LDA": -4.33, "HSE06": -3.77}, {"member": "n = 2 (Hf13Zr13Sc4W2O64)", "r²SCAN+rVV10": -4.71, "r²SCAN": -4.64, "PBEsol": -4.63, "LDA": -4.77, "HSE06": -4.57}], "agreement": {"margin": 0.05, "all methods": {"on_each_member's_sign": {"agree": 3, "disagree": 0}, "on_each_pair's_order": {"agree": 3, "disagree": 0}}, "r²SCAN against r²SCAN+rVV10": {"on_each_member's_sign": {"agree": 3, "disagree": 0}, "on_each_pair's_order": {"agree": 3, "disagree": 0}, "mean_difference": 0.233, "mean_absolute_difference_as_percent_of_the_mean_size": 5.5, "mean_absolute_difference_in_changes_between_members_as_percent_of_their_mean_size": 39.8}, "PBEsol against r²SCAN+rVV10": {"on_each_member's_sign": {"agree": 3, "disagree": 0}, "on_each_pair's_order": {"agree": 3, "disagree": 0}, "mean_difference": 0.0667, "mean_absolute_difference_as_percent_of_the_mean_size": 1.6, "mean_absolute_difference_in_changes_between_members_as_percent_of_their_mean_size": 2.4}, "LDA against r²SCAN+rVV10": {"on_each_member's_sign": {"agree": 3, "disagree": 0}, "on_each_pair's_order": {"agree": 3, "disagree": 0}, "mean_difference": -0.173, "mean_absolute_difference_as_percent_of_the_mean_size": 4.1, "mean_absolute_difference_in_changes_between_members_as_percent_of_their_mean_size": 26.5}, "HSE06 against r²SCAN+rVV10": {"on_each_member's_sign": {"agree": 3, "disagree": 0}, "on_each_pair's_order": {"agree": 3, "disagree": 0}, "mean_difference": 0.36, "mean_absolute_difference_as_percent_of_the_mean_size": 8.5, "mean_absolute_difference_in_changes_between_members_as_percent_of_their_mean_size": 50.6}}}, {"quantity": "the tetragonal phase's mean static permittivity", "methods_and_checks": ["DFT, for one domain at 0 K, from structures that the learned potential PET-MAD proposed. Each functional has its own relaxations. Against measurements, the static permittivity of stress-free cells in r²SCAN+rVV10 had errors of −31 to +145% (8 values) in HfO2 and its alloys and −11 to +27% (6 values) in ZrO2 and its alloys."], "members": [{"member": "n = 0 (Hf16Zr16O64)", "r²SCAN+rVV10": 60.2, "r²SCAN": 77.3, "PBEsol": 63.4, "LDA": 46.2, "HSE06": 62.9}, {"member": "n = 1 (Zr15Hf14Sc2WO64)", "r²SCAN+rVV10": 52.4, "r²SCAN": 68.5, "PBEsol": 56.2, "LDA": 46.5, "HSE06": 59.4}, {"member": "n = 2 (Hf13Zr13Sc4W2O64)", "note": "In every method the tetragonal cell has distorted with the cell's own period, and only 58 to 65% of the Hf and Zr that could have eight bonds keep them. That can halve its permittivity.", "r²SCAN+rVV10": 46.4, "PBEsol": 43.9, "LDA": 39.5}], "agreement": {"margin": 0.5, "all methods": {"on_each_member's_sign": {"agree": 3, "disagree": 0}, "on_each_pair's_order": {"agree": 2, "disagree": 0, "too_close_to_tell": 1}}, "PBEsol against r²SCAN+rVV10": {"on_each_member's_sign": {"agree": 3, "disagree": 0}, "on_each_pair's_order": {"agree": 3, "disagree": 0}, "mean_difference": 1.5, "mean_absolute_difference_as_percent_of_the_mean_size": 6.0, "mean_absolute_difference_in_changes_between_members_as_percent_of_their_mean_size": 45.7}, "LDA against r²SCAN+rVV10": {"on_each_member's_sign": {"agree": 3, "disagree": 0}, "on_each_pair's_order": {"agree": 2, "disagree": 0, "too_close_to_tell": 1}, "mean_difference": -8.93, "mean_absolute_difference_as_percent_of_the_mean_size": 16.9, "mean_absolute_difference_in_changes_between_members_as_percent_of_their_mean_size": 58.7}, "r²SCAN against r²SCAN+rVV10": {"on_each_member's_sign": {"agree": 2, "disagree": 0}, "on_each_pair's_order": {"agree": 1, "disagree": 0}, "mean_difference": 16.6, "mean_absolute_difference_as_percent_of_the_mean_size": 29.5, "mean_absolute_difference_in_changes_between_members_as_percent_of_their_mean_size": 12.8}, "HSE06 against r²SCAN+rVV10": {"on_each_member's_sign": {"agree": 2, "disagree": 0}, "on_each_pair's_order": {"agree": 1, "disagree": 0}, "mean_difference": 4.85, "mean_absolute_difference_as_percent_of_the_mean_size": 8.6, "mean_absolute_difference_in_changes_between_members_as_percent_of_their_mean_size": 55.1}}}, {"quantity": "the monoclinic phase's mean static permittivity", "methods_and_checks": ["DFT, for one domain at 0 K, from structures that the learned potential PET-MAD proposed. Each functional has its own relaxations. Against measurements, the static permittivity of stress-free cells in r²SCAN+rVV10 had errors of −31 to +145% (8 values) in HfO2 and its alloys and −11 to +27% (6 values) in ZrO2 and its alloys."], "members": [{"member": "n = 0 (Hf16Zr16O64)", "r²SCAN+rVV10": 18.5, "r²SCAN": 18.8, "PBEsol": 19.4, "LDA": 18.5, "HSE06": 18.1}, {"member": "n = 1 (Zr15Hf14Sc2WO64)", "r²SCAN+rVV10": 19.0, "r²SCAN": 19.4, "PBEsol": 20.0, "LDA": 19.0, "HSE06": 18.6}, {"member": "n = 2 (Hf13Zr13Sc4W2O64)", "r²SCAN+rVV10": 19.5, "r²SCAN": 19.9, "PBEsol": 20.5, "LDA": 19.4, "HSE06": 19.2}], "agreement": {"margin": 0.2, "all methods": {"on_each_member's_sign": {"agree": 3, "disagree": 0}, "on_each_pair's_order": {"agree": 3, "disagree": 0}}, "r²SCAN against r²SCAN+rVV10": {"on_each_member's_sign": {"agree": 3, "disagree": 0}, "on_each_pair's_order": {"agree": 3, "disagree": 0}, "mean_difference": 0.367, "mean_absolute_difference_as_percent_of_the_mean_size": 1.9, "mean_absolute_difference_in_changes_between_members_as_percent_of_their_mean_size": 10.0}, "PBEsol against r²SCAN+rVV10": {"on_each_member's_sign": {"agree": 3, "disagree": 0}, "on_each_pair's_order": {"agree": 3, "disagree": 0}, "mean_difference": 0.967, "mean_absolute_difference_as_percent_of_the_mean_size": 5.1, "mean_absolute_difference_in_changes_between_members_as_percent_of_their_mean_size": 10.0}, "LDA against r²SCAN+rVV10": {"on_each_member's_sign": {"agree": 3, "disagree": 0}, "on_each_pair's_order": {"agree": 3, "disagree": 0}, "mean_difference": -0.0333, "mean_absolute_difference_as_percent_of_the_mean_size": 0.2, "mean_absolute_difference_in_changes_between_members_as_percent_of_their_mean_size": 10.0}, "HSE06 against r²SCAN+rVV10": {"on_each_member's_sign": {"agree": 3, "disagree": 0}, "on_each_pair's_order": {"agree": 3, "disagree": 0}, "mean_difference": -0.367, "mean_absolute_difference_as_percent_of_the_mean_size": 1.9, "mean_absolute_difference_in_changes_between_members_as_percent_of_their_mean_size": 10.0}}}]}